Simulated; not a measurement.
{"formula": "AgBiOS", "space_group": "Pcca", "property": "spontaneous polarisation and its reversal", "method": {"name": "the symmetry of the structure as r²SCAN relaxed it, within 0.03 Å", "program": "dft", "known_error": "A shallow polar well can be lost in this method, as that of SbSI, a real ferroelectric, was in our tests."}, "notes": ["The values leave out spin–orbit coupling.", "The remaining notes are on the crystal's structure and ground state.", "r²SCAN puts Cu's and Ag's filled d levels too high, so such a compound's gap is typically 0.6 to 1.1 eV too narrow, and can close.", "With spin–orbit coupling a gap in r²SCAN is usually too narrow, so it needn't be nearer the real one than the gap without."], "values": {"spontaneous_polarisation_μC_per_cm2": 0}, "structure": {"cell": {"a": 5.507, "b": 9.437, "c": 5.583}, "sites": [["Ag", "4d", 0.25, 0, 0.1325], ["Bi", "4c", 0, 0.3672, 0.25], ["O", "4e", 0.25, 0.5, 0.0015], ["S", "4c", 0, 0.7933, 0.25]], "relaxed_in": "r²SCAN", "starting_structure": "a calculated one from the Open Quantum Materials Database"}, "ground_state": {"method": "r²SCAN", "program": "dft", "energy_above_hull_meV_per_atom": 0, "magnetic_order": "none"}, "notes_on_the_results": {"notes": ["The polar starting structure relaxes into one that isn't polar, and so has nothing to reverse.", "The remaining notes are on the crystal's structure and ground state.", "The crystal's relaxation began in space group P2_1 with 16 atoms in the primitive cell, and ended within 0.03 Å of the higher symmetry of space group Pcca."]}}